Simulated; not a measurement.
{"formula": "C12H24Br2N6S3Zn", "space_group": "R3", "property": "band gap under pressure", "method": {"name": "r²SCAN+rVV10, from cells of slightly less and more volume with the shape and atoms relaxed, at 0 K", "program": "dft", "known_error": "In our tests of r²SCAN on nine mostly stiff crystals without moments, the gap's dE/d ln V was on average 1.0 eV from the measured one and its dE/dP 7 meV per GPa, though a soft crystal's error per GPa can be many times that."}, "notes": ["Its molecules, chains or layers are only weakly bound to one another, so the modulus, and any slope per GPa, is rough.", "The remaining notes are on the crystal's structure and ground state.", "In a crystal of molecules, the gap in r²SCAN+rVV10 was typically 35 to 45% narrower than by G₀W₀ in our tests."], "caution": "Some of these results are doubtful; see the notes after them.", "values": {"gap_slope_with_pressure_meV_per_GPa": 21.3, "gap_slope_with_log_volume_eV": -0.32, "least_direct_gap_slope_with_log_volume_eV": -0.18, "hydrostatic_bulk_modulus_GPa": 15.1}, "structure": {"cell": {"a": 11.259, "c": 14.097}, "sites": [["N", "9b", 0.0111, 0.7615, 0], ["N", "9b", 0.1045, 0.7318, 0.4121], ["H", "9b", -0.0166, 0.3768, 0.8133], ["H", "9b", 0.0563, 0.6047, 0.1068], ["H", "9b", 0.0541, 0.4628, 0.6448], ["H", "9b", 0.0864, 0.203, 0.2615], ["H", "9b", 0.1673, 0.6895, 0.6236], ["H", "9b", 0.1766, 0.6868, 0.8389], ["H", "9b", 0.1974, 0.752, 0.4366], ["H", "9b", 0.2021, 0.7747, 0.0139], ["Zn", "3a", 0, 0, 0.6179], ["C", "9b", 0.0164, 0.5123, 0.6935], ["C", "9b", 0.0336, 0.6228, 0.3573], ["C", "9b", 0.0394, 0.4846, 0.7939], ["C", "9b", 0.088, 0.8735, 0.1901], ["S", "9b", 0.0904, 0.2322, 0.6478], ["Br", "3a", 0, 0, 0.4414], ["Br", "3a", 0, 0, 0.8695]], "relaxed_in": "r²SCAN+rVV10", "starting_structure": "a measured one from the Crystallography Open Database"}, "ground_state": {"method": "r²SCAN+rVV10", "program": "dft", "energy_above_hull_meV_per_atom": 180, "band_gap_eV": 4.44, "magnetic_order": "none"}, "notes_on_the_results": {"notes": ["With 2% less and more volume (steps of 0.02 in ln V), and the shape and atoms relaxed, the pressure changes by +0.32 and −0.28 GPa, which is a bulk modulus of 15.1 GPa. Each 1% of volume changes a by 0.20% and c by 0.60%.", "The r²SCAN+rVV10 gap changes by +6 meV when squeezed and by −7 meV when stretched, so dE/d ln V is −0.32 eV and dE/dP is 21.3 meV per GPa.", "The least direct gap changes by +4 meV when squeezed and by −4 meV when stretched, so its dE/d ln V is −0.18 eV and its dE/dP is 12.3 meV per GPa.", "A slope of under 1 eV in the volume is within the method's error, so even its sign is unsure."]}, "run_times": {"this_property": ["r²SCAN+rVV10 relaxation in a fixed cell, 7 runs (48 atoms, 81 k-points): from 16 s (1 step) to 60 s (10 steps) on 16 vCPUs, summing to 4.2 min.", "r²SCAN+rVV10 single point with band energies, 3 runs (48 atoms, 3×3×3 k-mesh): from 10 s (bands at 30 k-points) to 22 s (bands at 32 k-points) on 16 vCPUs, summing to 47 s.", "Together these used 81 vCPU-minutes."]}}